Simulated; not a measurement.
{"material": "LaScO₃/SrSnO₃ on KTaO₃(001)", "family": "junctions of perovskite oxides", "design": {"substrate": "KTaO3", "face": "001", "first": "LaScO3", "second": "SrSnO3"}, "junction": "LaScO₃/SrSnO₃ on KTaO₃(001)", "structure": "perovskite", "substrate": "KTaO₃", "face": "(001)", "method": {"program": "dft", "version": "0.2.0 for most permittivities and relaxations of superlattices", "settings": "PAW at 520 eV. Each layer is relaxed in r²SCAN as a strained bulk crystal. Its band edges are those of a dielectric-dependent hybrid, which is PBE0 with its share of exact exchange set once to the inverse of the layer's electronic permittivity in r²SCAN. r²SCAN adds the shifts from a finer k-mesh and from spin–orbit coupling. The potentials at the atoms of an r²SCAN superlattice line up the two layers, whose middles are held while the interfaces relax, and the barriers are the mean of its two interfaces'."}, "check_against_measurements": {"summary": "The barrier for holes was compared with five measured junctions (Schafranek et al., 2011; Treske et al., 2015; Baniecki et al., 2017; Kim et al., 2019; Hoffmann et al., 2026), which are too few for a verdict. Two of the five are photoemission values that their authors think 0.3 and 0.4 eV too small, and two more junctions were left out since laboratories disagree. Its mean error was 0.58 eV in a value, more than the measured values' mean size of 0.34 eV, and 0.43 eV in a change between two junctions, which beats predicting no change (0.73 eV) only through one of the five. Two barriers calculated as 1.1 eV were measured as 0.16 and 0.30 eV, and one calculated as −0.54 eV as 0.15 eV. HSE06, which hadn't been chosen beforehand, did better on the same five, with 0.37 eV in a value and 0.16 eV in a change. The barrier for electrons did worse than predicting no change, with a mean error of 1.2 eV on six junctions, whose values were derived from valence offsets and gaps, or from tunnelling fits that their authors call underestimates (Kim et al., 2017 and 2019; Cho et al., 2021). Alloys and the gaps are unchecked.", "properties": {"barrier for holes": {"bar": "missed, with too few cases, an error in a change of 0.43 eV, against a bar of 0.35 and 0.73 for predicting no change, and an error in a value of 0.58 eV, against a bar of 0.17", "least_change_taken_as_resolved": "0.75 eV"}}, "failed": {"barrier for electrons": "an error in a change of 0.83 eV, against a bar of 0.13 and 0.27 for predicting no change"}}, "warnings": "An alloy is one small ordered cell, the interfaces are undoped, and the atoms don't vibrate. Whether a layer could be grown, or would relax its strain, separate or take another structure, is untested. Each bulk layer keeps a centre of inversion, so a ferroelectric is calculated unpolarised. The superlattice's free planes can polarise. In five junctions with a titanate, barring their moves in the plane changed the r²SCAN line-up by up to 0.05 eV. Relaxed in the DFT code's r²SCAN, eleven alloys' lattice constants lay from 0.1% below to 0.8% above the interpolated ones, so an alloy's strains can be out by that much. Two B cations in equal amounts are in rock-salt order, whose gap may be far from a random alloy's. The layers share an AO plane at one interface and a BO₂ plane at the other, and the barriers are the mean of the two. Those planes leave no charge even where the cations' valences differ, so any electron gas is left out.", "definitions": "The barrier for electrons is the second layer's conduction edge less the first's, and that for holes is the first's valence edge less the second's. Of the four methods, the last is the result, and the only one that the check against measurements speaks of. The substrate only sets the lattice in the plane. Strain is positive under tension, against a lattice that in an alloy is interpolated linearly between calculated ones.", "barriers_from_the_first_layer_into_the_second_eV": {"r²SCAN": {"electrons": -1.999, "holes": 0.349}, "HSE06": {"electrons": -2.519, "holes": 0.463}, "dielectric-dependent hybrid": {"electrons": -2.383, "holes": 0.707}, "that hybrid with spin–orbit coupling": {"electrons": -2.386, "holes": 0.716}}, "calculated_alignment": "staggered (type II)", "layers": [{"material": "LaScO₃", "is_an_ordered_model_of_an_alloy": false, "strains_along_the_cell_vectors_in_the_plane_percent": [-1.57, -1.57], "principal_strains_in_the_plane_percent": [-1.57, -1.57], "strain_along_the_growth_percent": 1.23, "mean_bonds_A": {"Sc–O": 2.09}, "mean_B_O_B_angles_degrees": {"in the plane": 148.6, "across the plane": 149.7}, "electronic_permittivity_r2scan": 4.65, "share_of_exact_exchange": 0.215, "orbitals_of_the_edges_r2scan": {"valence": {"O 2p": 0.959, "La 5p": 0.011, "La 5d": 0.019, "La 4f": 0.006}, "conduction": {"O 2p": 0.025, "Sc 3d": 0.631, "La 5d": 0.108, "La 4f": 0.235}}, "gap_eV": {"r²SCAN": 4.479, "HSE06": 5.815, "dielectric-dependent hybrid": 6.201, "that hybrid with spin–orbit coupling": 6.2}, "structure_before_relaxing_A": {"symbols": ["O", "O", "O", "O", "O", "O", "O", "O", "O", "O", "O", "O", "Sc", "Sc", "Sc", "Sc", "La", "La", "La", "La"], "cell": [[5.643, 0.0, 0.0], [0.0, 5.643, 0.0], [0.0, 0.0, 8.184333]], "positions": [[1.269675, 1.551825, -0.204626], [4.091175, 1.269675, 0.204626], [1.551825, 4.373325, -0.204626], [4.373325, 4.091175, 0.204626], [0.282126, 0.0, 2.046083], [2.539374, 2.8215, 2.046083], [1.269675, 1.551825, 4.296792], [4.091175, 1.269675, 3.887541], [1.551825, 4.373325, 4.296792], [4.373325, 4.091175, 3.887541], [-0.282126, 0.0, 6.13825], [3.103626, 2.8215, 6.13825], [0.0, 0.0, 0.0], [2.8215, 2.8215, 0.0], [0.0, 0.0, 4.092167], [2.8215, 2.8215, 4.092167], [2.8215, 0.0, 2.046083], [0.0, 2.8215, 2.046083], [2.8215, 0.0, 6.13825], [0.0, 2.8215, 6.13825]]}, "structure_after_relaxing_A": {"symbols": ["O", "O", "O", "O", "O", "O", "O", "O", "O", "O", "O", "O", "Sc", "Sc", "Sc", "Sc", "La", "La", "La", "La"], "cell": [[5.643, 0.0, 0.0], [0.0, 5.643, 0.0], [0.0, 0.0, 8.206752]], "positions": [[1.155121, 1.67032, 7.780902], [3.976621, 1.15118, 0.42585], [1.666379, 4.49182, 7.780902], [4.487879, 3.97268, 0.42585], [0.534611, 0.151679, 2.051688], [2.286889, 2.973179, 2.051688], [1.155121, 1.67032, 4.529226], [3.976621, 1.15118, 3.677526], [1.666379, 4.49182, 4.529226], [4.487879, 3.97268, 3.677526], [5.108389, -0.151679, 6.155064], [3.356111, 2.669821, 6.155064], [0.0, 0.0, 0.0], [2.8215, 2.8215, 0.0], [0.0, 0.0, 4.103376], [2.8215, 2.8215, 4.103376], [2.881325, -0.216637, 2.051688], [-0.059825, 2.604863, 2.051688], [2.761675, 0.216637, 6.155064], [0.059825, 3.038137, 6.155064]]}}, {"material": "SrSnO₃", "is_an_ordered_model_of_an_alloy": false, "strains_along_the_cell_vectors_in_the_plane_percent": [-1.4, -1.4], "principal_strains_in_the_plane_percent": [-1.4, -1.4], "strain_along_the_growth_percent": 1.14, "mean_bonds_A": {"Sn–O": 2.05}, "mean_B_O_B_angles_degrees": {"in the plane": 156.6, "across the plane": 160.6}, "electronic_permittivity_r2scan": 3.94, "share_of_exact_exchange": 0.254, "orbitals_of_the_edges_r2scan": {"valence": {"O 2p": 0.992, "Sr 4p": 0.005}, "conduction": {"O 2s": 0.244, "O 2p": 0.196, "Sn 5s": 0.459, "Sr 4s": 0.008, "Sr 5s": 0.093}}, "gap_eV": {"r²SCAN": 2.829, "HSE06": 3.758, "dielectric-dependent hybrid": 4.525, "that hybrid with spin–orbit coupling": 4.53}, "structure_before_relaxing_A": {"symbols": ["O", "O", "O", "O", "O", "O", "O", "O", "O", "O", "O", "O", "Sn", "Sn", "Sn", "Sn", "Sr", "Sr", "Sr", "Sr"], "cell": [[5.643, 0.0, 0.0], [0.0, 5.643, 0.0], [0.0, 0.0, 8.162655]], "positions": [[1.269675, 1.551825, -0.204055], [4.091175, 1.269675, 0.204055], [1.551825, 4.373325, -0.204055], [4.373325, 4.091175, 0.204055], [0.282166, 0.0, 2.040664], [2.539334, 2.8215, 2.040664], [1.269675, 1.551825, 4.285382], [4.091175, 1.269675, 3.877272], [1.551825, 4.373325, 4.285382], [4.373325, 4.091175, 3.877272], [-0.282166, 0.0, 6.121991], [3.103666, 2.8215, 6.121991], [0.0, 0.0, 0.0], [2.8215, 2.8215, 0.0], [0.0, 0.0, 4.081327], [2.8215, 2.8215, 4.081327], [2.8215, 0.0, 2.040664], [0.0, 2.8215, 2.040664], [2.8215, 0.0, 6.121991], [0.0, 2.8215, 6.121991]]}, "structure_after_relaxing_A": {"symbols": ["O", "O", "O", "O", "O", "O", "O", "O", "O", "O", "O", "O", "Sn", "Sn", "Sn", "Sn", "Sr", "Sr", "Sr", "Sr"], "cell": [[5.643, 0.0, 0.0], [0.0, 5.643, 0.0], [0.0, 0.0, 8.186192]], "positions": [[1.186741, 1.63343, 7.92044], [4.008241, 1.18807, 0.265752], [1.634759, 4.45493, 7.92044], [4.456259, 4.00957, 0.265752], [0.343443, 0.062796, 2.046548], [2.478057, 2.884296, 2.046548], [1.186741, 1.63343, 4.358848], [4.008241, 1.18807, 3.827344], [1.634759, 4.45493, 4.358848], [4.456259, 4.00957, 3.827344], [5.299557, -0.062796, 6.139644], [3.164943, 2.758704, 6.139644], [0.0, -0.0, 0.0], [2.8215, 2.8215, 0.0], [0.0, 0.0, 4.093096], [2.8215, 2.8215, 4.093096], [2.849988, -0.152127, 2.046548], [-0.028488, 2.669373, 2.046548], [2.793012, 0.152127, 6.139644], [0.028488, 2.973627, 6.139644]]}}], "superlattice": {"thicknesses_A": {"LaScO₃": 22.6, "SrSnO₃": 26.6}, "atoms_held": [1, 3, 6, 8, 11, 14, 17, 20, 23, 26, 29, 31, 34, 36, 39, 42, 45, 48, 51, 53, 56, 59, 63, 66, 70, 73, 76, 79, 82, 85, 89, 92, 95, 98, 102, 105, 108, 111, 115, 118], "structure_before_relaxing_A": {"symbols": ["O", "O", "O", "O", "O", "O", "O", "O", "O", "O", "O", "O", "O", "O", "O", "O", "O", "O", "O", "O", "O", "O", "O", "O", "O", "O", "O", "O", "O", "O", "O", "O", "O", "Sc", "Sc", "Sc", "Sc", "Sc", "Sc", "Sc", "Sc", "Sc", "Sc", "Sc", "La", "La", "La", "La", "La", "La", "La", "La", "La", "La", "La", "O", "O", "O", "O", "O", "O", "O", "O", "O", "O", "O", "O", "O", "O", "O", "O", "O", "O", "O", "O", "O", "O", "O", "O", "O", "O", "O", "O", "O", "O", "O", "O", "O", "O", "O", "O", "O", "O", "O", "Sn", "Sn", "Sn", "Sn", "Sn", "Sn", "Sn", "Sn", "Sn", "Sn", "Sn", "Sn", "Sn", "Sr", "Sr", "Sr", "Sr", "Sr", "Sr", "Sr", "Sr", "Sr", "Sr", "Sr", "Sr", "Sr"], "cell": [[5.643, 0.0, 0.0], [0.0, 5.643, 0.0], [0.0, 0.0, 49.173692]], "positions": [[1.155121, 1.67032, 48.747842], [1.155121, 1.67032, 7.780902], [1.155121, 1.67032, 15.987654], [3.976621, 1.15118, 8.632602], [3.976621, 1.15118, 16.839354], [1.666379, 4.49182, 48.747842], [1.666379, 4.49182, 7.780902], [1.666379, 4.49182, 15.987654], [4.487879, 3.97268, 8.632602], [4.487879, 3.97268, 16.839354], [0.534611, 0.151679, 2.051688], [0.534611, 0.151679, 10.25844], [0.534611, 0.151679, 18.465192], [2.286889, 2.973179, 2.051688], [2.286889, 2.973179, 10.25844], [2.286889, 2.973179, 18.465192], [1.155121, 1.67032, 4.529226], [1.155121, 1.67032, 12.735978], [1.155121, 1.67032, 20.94273], [3.976621, 1.15118, 3.677526], [3.976621, 1.15118, 11.884278], [3.976621, 1.15118, 20.09103], [1.666379, 4.49182, 4.529226], [1.666379, 4.49182, 12.735978], [1.666379, 4.49182, 20.94273], [4.487879, 3.97268, 3.677526], [4.487879, 3.97268, 11.884278], [4.487879, 3.97268, 20.09103], [5.108389, 5.491321, 6.155064], [5.108389, 5.491321, 14.361816], [3.356111, 2.669821, 6.155064], [3.356111, 2.669821, 14.361816], [3.356111, 2.669821, 22.568568], [-0.0, -0.0, -0.0], [-0.0, -0.0, 8.206752], [-0.0, -0.0, 16.413504], [2.8215, 2.8215, 8.206752], [2.8215, 2.8215, 16.413504], [-0.0, -0.0, 4.103376], [-0.0, -0.0, 12.310128], [-0.0, -0.0, 20.51688], [2.8215, 2.8215, 4.103376], [2.8215, 2.8215, 12.310128], [2.8215, 2.8215, 20.51688], [2.881325, 5.426363, 2.051688], [2.881325, 5.426363, 10.25844], [2.881325, 5.426363, 18.465192], [5.583175, 2.604863, 2.051688], [5.583175, 2.604863, 10.25844], [5.583175, 2.604863, 18.465192], [2.761675, 0.216637, 6.155064], [2.761675, 0.216637, 14.361816], [0.059825, 3.038137, 6.155064], [0.059825, 3.038137, 14.361816], [0.059825, 3.038137, 22.568568], [1.186741, 1.63343, 24.349364], [1.186741, 1.63343, 32.535556], [1.186741, 1.63343, 40.721748], [4.008241, 1.18807, 24.880868], [4.008241, 1.18807, 33.06706], [4.008241, 1.18807, 41.253252], [4.008241, 1.18807, 0.265752], [1.634759, 4.45493, 24.349364], [1.634759, 4.45493, 32.535556], [1.634759, 4.45493, 40.721748], [4.456259, 4.00957, 24.880868], [4.456259, 4.00957, 33.06706], [4.456259, 4.00957, 41.253252], [4.456259, 4.00957, 0.265752], [0.343443, 0.062796, 26.661664], [0.343443, 0.062796, 34.847856], [0.343443, 0.062796, 43.034048], [2.478057, 2.884296, 26.661664], [2.478057, 2.884296, 34.847856], [2.478057, 2.884296, 43.034048], [1.186741, 1.63343, 28.973964], [1.186741, 1.63343, 37.160156], [1.186741, 1.63343, 45.346348], [4.008241, 1.18807, 28.44246], [4.008241, 1.18807, 36.628652], [4.008241, 1.18807, 44.814844], [1.634759, 4.45493, 28.973964], [1.634759, 4.45493, 37.160156], [1.634759, 4.45493, 45.346348], [4.456259, 4.00957, 28.44246], [4.456259, 4.00957, 36.628652], [4.456259, 4.00957, 44.814844], [5.299557, 5.580204, 22.568568], [5.299557, 5.580204, 30.75476], [5.299557, 5.580204, 38.940952], [5.299557, 5.580204, 47.127144], [3.164943, 2.758704, 30.75476], [3.164943, 2.758704, 38.940952], [3.164943, 2.758704, 47.127144], [-0.0, -0.0, 24.615116], [-0.0, -0.0, 32.801308], [-0.0, -0.0, 40.9875], [2.8215, 2.8215, 24.615116], [2.8215, 2.8215, 32.801308], [2.8215, 2.8215, 40.9875], [2.8215, 2.8215, 0.0], [-0.0, -0.0, 28.708212], [-0.0, -0.0, 36.894404], [-0.0, -0.0, 45.080596], [2.8215, 2.8215, 28.708212], [2.8215, 2.8215, 36.894404], [2.8215, 2.8215, 45.080596], [2.849988, 5.490873, 26.661664], [2.849988, 5.490873, 34.847856], [2.849988, 5.490873, 43.034048], [5.614512, 2.669373, 26.661664], [5.614512, 2.669373, 34.847856], [5.614512, 2.669373, 43.034048], [2.793012, 0.152127, 22.568568], [2.793012, 0.152127, 30.75476], [2.793012, 0.152127, 38.940952], [2.793012, 0.152127, 47.127144], [0.028488, 2.973627, 30.75476], [0.028488, 2.973627, 38.940952], [0.028488, 2.973627, 47.127144]]}, "structure_after_relaxing_A": {"symbols": ["O", "O", "O", "O", "O", "O", "O", "O", "O", "O", "O", "O", "O", "O", "O", "O", "O", "O", "O", "O", "O", "O", "O", "O", "O", "O", "O", "O", "O", "O", "O", "O", "O", "Sc", "Sc", "Sc", "Sc", "Sc", "Sc", "Sc", "Sc", "Sc", "Sc", "Sc", "La", "La", "La", "La", "La", "La", "La", "La", "La", "La", "La", "O", "O", "O", "O", "O", "O", "O", "O", "O", "O", "O", "O", "O", "O", "O", "O", "O", "O", "O", "O", "O", "O", "O", "O", "O", "O", "O", "O", "O", "O", "O", "O", "O", "O", "O", "O", "O", "O", "O", "Sn", "Sn", "Sn", "Sn", "Sn", "Sn", "Sn", "Sn", "Sn", "Sn", "Sn", "Sn", "Sn", "Sr", "Sr", "Sr", "Sr", "Sr", "Sr", "Sr", "Sr", "Sr", "Sr", "Sr", "Sr", "Sr"], "cell": [[5.643, 0.0, 0.0], [0.0, 5.643, 0.0], [0.0, 0.0, 49.173692]], "positions": [[1.158676, 1.701165, 48.926065], [1.155121, 1.67032, 7.780902], [1.152081, 1.672378, 15.983771], [3.976621, 1.15118, 8.632602], [3.968696, 1.146306, 16.837851], [1.697565, 4.506365, 48.936886], [1.666379, 4.49182, 7.780902], [1.665384, 4.493838, 15.987249], [4.487879, 3.97268, 8.632602], [4.488984, 3.972406, 16.847221], [0.487124, 0.14733, 2.0654], [0.534611, 0.151679, 10.25844], [0.520105, 0.156153, 18.460736], [2.335797, 2.943689, 2.055294], [2.286889, 2.973179, 10.25844], [2.30222, 2.963053, 18.456994], [1.145354, 1.686495, 4.512492], [1.155121, 1.67032, 12.735978], [1.100141, 1.710434, 20.873539], [3.961712, 1.144711, 3.693922], [3.976621, 1.15118, 11.884278], [3.967897, 1.153511, 20.102681], [1.68038, 4.507228, 4.502629], [1.666379, 4.49182, 12.735978], [1.617736, 4.452681, 20.854805], [4.501013, 3.960887, 3.696912], [4.487879, 3.97268, 11.884278], [4.482651, 3.964665, 20.161151], [5.11041, 5.490967, 6.157461], [5.108389, 5.491321, 14.361816], [3.352738, 2.672016, 6.156706], [3.356111, 2.669821, 14.361816], [3.285258, 2.740565, 22.605265], [0.028667, 0.007233, -0.039211], [0.0, 0.0, 8.206752], [-0.005483, 0.003487, 16.413554], [2.8215, 2.8215, 8.206752], [2.822743, 2.821664, 16.41409], [-0.011147, 0.002001, 4.103838], [0.0, 0.0, 12.310128], [0.012004, 0.005683, 20.506117], [2.835454, 2.82655, 4.119928], [2.8215, 2.8215, 12.310128], [2.793183, 2.814908, 20.503546], [2.84399, 5.455178, 2.05204], [2.881325, 5.426363, 10.25844], [2.87009, 5.429708, 18.475959], [5.5926, 2.607596, 2.054864], [5.583175, 2.604863, 10.25844], [5.582315, 2.613627, 18.484201], [2.761848, 0.216171, 6.155667], [2.761675, 0.216637, 14.361816], [0.060883, 3.039561, 6.156087], [0.059825, 3.038137, 14.361816], [0.046967, 3.039869, 22.47476], [1.168717, 1.655595, 24.266889], [1.186741, 1.63343, 32.535556], [1.188888, 1.628723, 40.713251], [4.009383, 1.190285, 24.955738], [4.008241, 1.18807, 33.06706], [4.009409, 1.186405, 41.250697], [3.996456, 1.221061, 0.415345], [1.6082, 4.42412, 24.275963], [1.634759, 4.45493, 32.535556], [1.633136, 4.451217, 40.712816], [4.461515, 4.006918, 24.939103], [4.456259, 4.00957, 33.06706], [4.456566, 4.007611, 41.249816], [4.432016, 4.011257, 0.422356], [0.383923, 0.072902, 26.65456], [0.343443, 0.062796, 34.847856], [0.352904, 0.062271, 43.03525], [2.449911, 2.886969, 26.657725], [2.478057, 2.884296, 34.847856], [2.467188, 2.885531, 43.027337], [1.193574, 1.62709, 28.985796], [1.186741, 1.63343, 37.160156], [1.204306, 1.625042, 45.357404], [4.020537, 1.194521, 28.433255], [4.008241, 1.18807, 36.628652], [4.015422, 1.197135, 44.786256], [1.633635, 4.448702, 28.981471], [1.634759, 4.45493, 37.160156], [1.63545, 4.443205, 45.357966], [4.449428, 4.018467, 28.429956], [4.456259, 4.00957, 36.628652], [4.451742, 4.010478, 44.784471], [5.244721, 5.522671, 22.60724], [5.298216, 5.577635, 30.751713], [5.299557, 5.580204, 38.940952], [5.286371, 5.56895, 47.105962], [3.169642, 2.757961, 30.751754], [3.164943, 2.758704, 38.940952], [3.210597, 2.748254, 47.129361], [-0.014038, 0.005483, 24.616677], [0.0, 0.0, 32.801308], [0.001878, -0.002395, 40.989378], [2.84009, 2.817535, 24.6158], [2.8215, 2.8215, 32.801308], [2.82039, 2.819632, 40.987232], [2.806442, 2.83274, -0.012941], [0.007214, -0.001737, 28.706455], [0.0, 0.0, 36.894404], [-0.004624, -0.001552, 45.084955], [2.820704, 2.817776, 28.70643], [2.8215, 2.8215, 36.894404], [2.830401, 2.820432, 45.071657], [2.863758, 5.471697, 26.680684], [2.849988, 5.490873, 34.847856], [2.852159, 5.486582, 43.031123], [5.609861, 2.658046, 26.676163], [5.614512, 2.669373, 34.847856], [5.613821, 2.662959, 43.028952], [2.773052, 0.177252, 22.500079], [2.794719, 0.151241, 30.761041], [2.793012, 0.152127, 38.940952], [2.791369, 0.161126, 47.111874], [0.029817, 2.973585, 30.760844], [0.028488, 2.973627, 38.940952], [0.051817, 2.989601, 47.108234]]}}, "run_times": ["r²SCAN relaxation of a strained layer in the DFT code, 4 runs (20 atoms): 29 to 74 s each on 16 vCPUs (AMD EPYC, Intel Xeon).", "r²SCAN bands and permittivity of a strained layer in the DFT code, 2 runs (20 atoms): 100 to 118 s each on 16 vCPUs (Intel Xeon).", "r²SCAN, HSE06, dielectric-dependent hybrid and spin–orbit levels of a strained layer in the DFT code, 2 runs (20 atoms): 91 to 152 s each on 16 vCPUs (AMD EPYC).", "r²SCAN relaxation of the superlattice (120 atoms): 195 s on 16 vCPUs (AMD EPYC)."]}